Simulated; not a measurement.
{"property": "binding of a point defect to a dislocation", "host": "ZnSe", "host_structure": "zinc-blende", "dislocation": "30° Shockley partial", "burgers_vector": "1/6⟨112⟩, 2.31 Å long", "line": "⟨110⟩", "glide_plane": "{111}", "core": "Zn core", "form": "glide set, unreconstructed", "defect": "Se vacancy", "series": ["Substitutes for Se, and its vacancy, at the 30° Shockley partial (Zn core) in ZnSe, by defect", "Se vacancy at the dislocations of ZnSe, by dislocation"], "definition": "The defect's energy in the perfect crystal less that at its best place found at the core, each over the same cell without it, so that a positive value means attraction. The defect is defined by the atoms added and removed, and may take any shape. The main value has the Fermi level at the middle of each method's own gap, and on each side the charge that HSE06 makes stable there, among those found. The cores' own bands keep their filling.", "cell": "A periodic cell of 576 atoms, 16.0 Å long along the line, has two straight dislocations of opposite sign, joined by a ribbon of intrinsic stacking fault. Each lies 19 Å from the nearest other, and the cell was strained to cancel its mean stress, except along the line. The two cores are chemically unlike, and can carry opposite charges, which shifts each one's electrostatic potential. One dislocation takes the defect.", "method": "Plane-wave PAW DFT in our DFT code, at 0 K, with no vibrations or spin–orbit coupling. Every run has a cutoff of 330 eV (the middle of its fade, and below the program's default for many elements), with our DFT code's larger frozen core for Se, and Gaussian smearing of 0.01 eV. r²SCAN relaxed the structures, at its own lattice. The values in HSE06 and a dielectric-dependent r²SCAN hybrid (15.6% exact exchange, which is 1/ε∞ in r²SCAN) are single points on those. Each supercell's energy follows our DFT code's search for lower electronic states, magnetic ones included. The reference is a perfect supercell of 576 atoms with the same length along the line. Forces are under 0.02 eV/Å, at the k-point (¼, ¼, ¼). Charged cells have Kumagai and Oba's correction, with r²SCAN's static permittivity (a mean of 9.5), and the two cells are aligned by the potential at the atoms farthest from the cores. A charge counts only where our own test finds its carriers bound to the defect, and not spread through the cell or along a core. A carrier that only a hybrid's own relaxation would trap is missed.", "search": "At the core the learned potential PET-MAD made 57 relaxations, from unlike sites and from random leaps. At each charge of the main search another learned potential relaxed 36 starts. In 92 more in all, a neighbour had filled the vacancy. DFT relaxed 33 structures: the lowest of those and some sites picked for their strain or bonding, and at other charges its own lowest and some with a bond opened. The perfect crystal was searched likewise, with 14 in DFT.", "known_errors": "This kind of calculation missed its small check against measurements. In Si, r²SCAN binds neutral O 44% and neutral B 90% more strongly than measured, and neutral Au 53% more weakly, though measurements average over sites. A weaker check of sites, mostly against images of nitride alloys, passed with 9 of 10: in eight cases in GaN, AlN and diamond (four from one experiment) r²SCAN puts the solute on the observed side of the core, as its size alone would, and in GaN it picks the dislocation that gathers more Al, but not the one that gathers more Mg. Binding energies in other hosts, and the charge levels, are unchecked. In 15 repeats, a cell with 1.8 times the atoms changed r²SCAN's binding by 0.025 eV (3%) on average, and by up to 0.08 eV (20%) for a charged dopant in GaAs. In 5, a longer line changed it by 0.016 eV (1%) on average. In 29 random cases, two searches from different seeds, one twice as wide and neither with exchanges of atoms, gave main values within 0.05 eV in 25. For a vacancy and an interstitial in SiC they differed by 0.6 and 0.7 eV (19 and 66%). In 6 cases the energy at some charge differed by over 0.1 eV, so the other charges and the levels are less sure. On 67 bindings in 14 semiconductors, r²SCAN in VASP differed by 0.024 eV (2%) on average, and at most by 0.18 eV (43%), for Cu in InP. That leaves out five in which VASP ended in another spin state, and those in which it gave no value. In 58 tests of r²SCAN, PBEsol and RPBE on small cells, these settings gave forces within 0.5% of those at 600 eV with the default cores.", "charge": {"at_the_core": 0, "in_the_perfect_crystal": 2}, "binding_energy_eV": {"r²SCAN": 0.64, "HSE06": 0.45, "dielectric-dependent r²SCAN hybrid": 0.44}, "by_charge": {"+2": {"r²SCAN at the core": "4 Zn + 2 Se at 3.11–3.87 Å from the defect's middle, 0.0 μB", "r²SCAN in the perfect crystal": "4 Zn at 3.08–3.09 Å from the defect's middle, 0.0 μB"}, "+1": {"r²SCAN at the core": "3 Zn at 2.42–2.96 Å from the defect's middle, 1.0 μB, and metastable, as freeing carriers to a band gains 0.44 eV", "r²SCAN in the perfect crystal": "not calculated"}, "0": {"r²SCAN at the core": "3 Zn at 1.44–2.07 Å from the defect's middle, 0.0 μB", "r²SCAN in the perfect crystal": "3 Zn at 1.84–1.86 Å from the defect's middle, 0.0 μB", "binding_eV": {"r²SCAN": 0.85, "HSE06": 0.82}}, "−1": {"r²SCAN at the core": "3 Zn at 1.51–2.45 Å from the defect's middle, 1.0 μB", "r²SCAN in the perfect crystal": "4 Zn at 1.87–1.93 Å from the defect's middle, 1.0 μB, and metastable, as freeing carriers to a band gains 0.16 eV"}, "−2": {"r²SCAN at the core": "4 Zn at 1.36–2.53 Å from the defect's middle, 0.0 μB", "r²SCAN in the perfect crystal": "4 Zn at 1.84–1.99 Å from the defect's middle, 0.0 μB, and metastable, as freeing carriers to a band gains 0.14 eV"}}, "charge_levels": {"about": "Transitions between the charges that count, in eV above the perfect crystal's valence edge, so with no shallow, hydrogen-like ones. HSE06 has only the charges that r²SCAN makes stable in or near its gap, at the core or in the crystal. The core's are given only within the window in which the clean core stays neutral, as judged by the clean array's bands and by opening or forming a bond to trap two carriers, with like trials of one.", "r²SCAN": {"crystal's_gap": 1.88, "in_the_perfect_crystal": {"+2/0": 1.04}, "window": [0.57, 1.56], "at_the_core": {"0/−2": 1.18}, "binding_eV_with_the_Fermi_level_at_the_window's_ends": [-0.1]}, "HSE06": {"crystal's_gap": 2.42, "in_the_perfect_crystal": {"+2/0": 1.4}, "window": [0.62, 2.0], "at_the_core": {"+2/0": 0.75}}}, "by_place": {"about": "r²SCAN's binding at each unlike place that it relaxed, with the charge 0 there and in the perfect crystal.", "columns": ["x from the core's middle (Å)", "y", "the clean site's volume (% over the crystal's)", "nearest atoms", "binding (eV)"], "rows": [[0.0, 2.4, -1.7, "3 Zn at 1.44–2.07 Å from the defect's middle", 0.85], [0.0, 2.3, -1.7, "3 Zn at 1.25–2.74 Å from the defect's middle", 0.64], [2.0, -0.9, 3.5, "2 Zn at 1.79–2.18 Å from the defect's middle", 0.61], [1.9, -0.9, 3.5, "2 Zn at 1.45–1.94 Å from the defect's middle", 0.52], [-5.4, -0.9, 0.1, "3 Zn at 1.50–2.12 Å from the defect's middle", 0.33], [2.0, -0.9, 3.5, "2 Zn at 1.66–1.71 Å from the defect's middle", 0.26], [-0.6, -4.1, 3.8, "2 Zn at 1.71–1.95 Å from the defect's middle", 0.25], [3.0, -4.2, 0.2, "2 Zn at 1.73–1.80 Å from the defect's middle", 0.12], [-9.3, 8.9, 0.0, "3 Zn at 1.83–1.87 Å from the defect's middle", 0.04, "between the dislocations"], [3.4, 2.4, 0.2, "4 Zn at 2.94–3.23 Å from the defect's middle"]]}, "structures_in_r²SCAN": {"about": "Of the main states. Atoms are given in Å from the middle of the defect, with z along the line, and at the core y normal to {111}. The crystal's nearest neighbours are 2.45 Å apart.", "clean_core": {"period_ang": 4.01, "in_8.01_ang_of_line": {"rings_of_3_4_5_or_7_atoms": {}, "atoms_without_their_four_usual_neighbours": {"Zn bonded to 3 Se": 2}}, "shortest_and_longest_bonds_ang": {"Zn–Se": [2.36, 2.52]}, "least_and_greatest_bond_angle_deg": [94, 125]}, "at_the_core": {"ang_from_the_core's_middle": 2.4, "side": "the extra half-plane's (compressed)", "clean_site's_Voronoi_volume_percent_over_the_crystal's": -1.7, "clean_site's_neighbours": {"Zn": 4}, "nearest_atoms": "3 Zn at 1.44–2.07 Å from the defect's middle", "ang_off_its_site": 0.1, "host_atoms_that_moved_over_0.3_bonds": 1, "moment_added_to_the_cell_muB": 0.0, "atoms": ["Zn 0.12 -1.40 -0.34", "Zn -0.79 0.68 -1.65", "Zn 1.92 0.68 -0.42", "Zn -1.47 1.07 2.49", "Se -1.74 -3.06 0.51", "Se 3.21 -0.04 1.59", "Se -3.20 -0.01 -1.69", "Se 1.86 -3.20 -0.65", "Se -1.10 3.13 -1.94", "Se 2.24 3.13 -0.20", "Se 0.03 0.07 -3.98", "Se 0.02 0.06 4.04", "Se -1.16 3.33 2.01", "Se 3.37 -0.06 -2.30", "Se -3.51 -0.06 2.26", "Zn 3.16 -2.48 1.35", "Zn -3.16 -2.44 -1.44"]}, "in_the_perfect_crystal": {"nearest_atoms": "4 Zn at 3.08–3.09 Å from the defect's middle", "ang_off_its_site": 0.0, "host_atoms_that_moved_over_0.3_bonds": 0, "moment_added_to_the_cell_muB": 0.0, "charge_correction_eV": 0.32, "atoms": ["Zn -1.45 1.02 2.51", "Zn -1.46 1.03 -2.51", "Zn 0.00 -3.08 0.01", "Zn 2.91 1.03 0.00", "Se 0.03 -0.02 4.04", "Se 0.03 -0.02 -4.04", "Se -1.16 3.32 2.00", "Se -1.15 3.32 -2.00", "Se 2.31 3.32 0.00", "Se -3.52 -0.02 2.00", "Se 1.18 -3.28 -2.04", "Se -2.36 -3.28 0.00", "Se -3.52 -0.02 -2.00", "Se 3.49 -0.02 -2.04", "Se 3.49 -0.02 2.04", "Se 1.18 -3.29 2.05"]}}, "run_times": ["r²SCAN relaxation of the host alone in the dipole's cell, with a search for lower electronic states, in our DFT code (576 atoms): 45 s on one H100.", "a search of a defect's sites and shapes, with the learned potential PET-MAD, 2 runs (576 atoms): 179 to 232 s each on 16 vCPUs (AMD EPYC).", "r²SCAN relaxation of the defect in the dipole's cell, with a search for lower electronic states, in our DFT code, 33 runs (575 atoms): 44 to 295 s each on one H100.", "relaxations with a learned potential, and not DFT, 15 runs (575 atoms): 5 to 12 s each on one shared H100.", "HSE06 single point of the defect in the dipole's cell, with a search for lower electronic states, in our DFT code, 3 runs (575 atoms): 96 to 103 s each on one H100.", "HSE06 single point of the host alone in the dipole's cell, with a search for lower electronic states, in our DFT code (576 atoms): 102 s on one H100.", "r²SCAN relaxation of carriers that the clean core traps, in the dipole's cell, with a search for lower electronic states, in our DFT code, 6 runs (576 atoms): 46 to 294 s each on one H100.", "r²SCAN relaxation of the host after the guest has left, in the dipole's cell, with a search for lower electronic states, in our DFT code (576 atoms): 59 s on one H100.", "HSE06 single point of carriers that the clean core traps, in the dipole's cell, with a search for lower electronic states, in our DFT code (576 atoms): 100 s on one H100.", "dielectric-dependent r²SCAN hybrid single point of the defect in the dipole's cell, with a search for lower electronic states, in our DFT code (575 atoms): 128 s on one H100.", "dielectric-dependent r²SCAN hybrid single point of the host alone in the dipole's cell, with a search for lower electronic states, in our DFT code (576 atoms): 134 s on one H100.", "r²SCAN relaxation of the host alone in the perfect supercell, with a search for lower electronic states, in our DFT code (576 atoms): 46 s on one H100.", "r²SCAN relaxation of the defect in the perfect supercell, with a search for lower electronic states, in our DFT code, 14 runs (575 atoms): 42 to 122 s each on one H100.", "HSE06 single point of the defect in the perfect supercell, with a search for lower electronic states, in our DFT code, 3 runs (575 atoms): 98 to 101 s each on one H100.", "HSE06 single point of the host alone in the perfect supercell, with a search for lower electronic states, in our DFT code (576 atoms): 96 s on one H100.", "dielectric-dependent r²SCAN hybrid single point of the defect in the perfect supercell, with a search for lower electronic states, in our DFT code (575 atoms): 134 s on one H100.", "dielectric-dependent r²SCAN hybrid single point of the host alone in the perfect supercell, with a search for lower electronic states, in our DFT code (576 atoms): 143 s on one H100."]}